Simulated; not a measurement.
{"formula": "Na2(SH)(SeH)", "space_group": "Pmc2_1", "property": "orbital make-up of the electronic states", "method": {"name": "r²SCAN, with Löwdin's projections of the states", "program": "our DFT code", "known_error": "In our tests on 61 crystals, our DFT code and VASP agreed within 0.05 eV on a centre and 1 point on a share nine times in ten, but another choice of orbitals often changes a share by 10 to 60% of itself, and typically moves a centre by 0.1 eV, or by 0.3 for an early metal's d and 0.7 for a metal's p."}, "notes": ["Our DFT code projects the states on free atoms' orbitals, made orthogonal by Löwdin's method, and our own script averages over energy, so counts and shares are approximate.", "A shell's centre is the mean energy of the middle 80% of its filled states, over all its element's atoms, and its marks are the means around their 10% and 90% points. Its count includes its share of the bonds, so a formally empty shell has one too.", "Energies are from the valence-band top, and states are counted down to −12 eV, or −17 for Se 4p and S 3p. A shell may have gaps between its marks, so its centre is a mean and needn't be a level. Weight in a distant band can pull a mark far out, and the centre too.", "The shares of the highest filled and the lowest empty state are means over any states that are degenerate with them. Those within 0.3 eV can differ, since a flatter band nearby can outweigh that state.", "These states are calculated without spin–orbit coupling, which would split Se 4p.", "The remaining notes are on the crystal's structure and ground state.", "The gap in r²SCAN is typically 20 to 30% too narrow, by our tests."], "caution": "Some of these results are doubtful; see the notes after them.", "structure": {"cell": {"a": 7.401, "b": 4.289, "c": 8.915}, "sites": [["Na", "4c", 0.2557, 0.005, 0], ["H", "2a", 0, 0.3744, 0.2532], ["H", "2b", 0.5, 0.4928, 0.3361], ["Se", "2a", 0, 0.0322, 0.2497], ["S", "2b", 0.5, 0.4951, 0.487]], "relaxed_in": "r²SCAN", "starting_structure": "a calculated one, made by putting other elements into a structure from the Materials Project or the Crystallography Open Database and relaxing it with the learned potential PET-OMat"}, "values": {"filled_shells": {"H 1s": {"electrons_per_atom": 0.7, "centre_eV": -4.75, "lower_mark_eV": -11.8, "upper_mark_eV": -3.2}, "Se 4p": {"electrons_per_atom": 4.9, "centre_eV": -1.18, "lower_mark_eV": -3.9, "upper_mark_eV": -0.3}, "S 3p": {"electrons_per_atom": 5.0, "centre_eV": -1.51, "lower_mark_eV": -4.2, "upper_mark_eV": -0.4}}, "shares_within_0.3_eV_of_the_valence_band_top_percent": {"Se 4p": 88, "S 3p": 11, "the rest": 1}, "shares_within_0.3_eV_of_the_conduction_band_bottom_percent": {"H 1s": 14, "Se 4p": 7, "S 3p": 3, "the rest": 76}, "shares_of_the_highest_filled_state_percent": {"Se 4p": 98, "S 3p": 1, "the rest": 1}, "shares_of_the_lowest_empty_state_percent": {"H 1s": 12, "Se 4p": 5, "S 3p": 2, "the rest": 81}}, "ground_state": {"method": "r²SCAN", "program": "our DFT code", "energy_above_hull_meV_per_atom": 7, "magnetic_order": "none"}, "notes_on_the_results": {"notes": ["The rest of the states lies in shells that aren't named, such as most elements' outer s, or in no orbital, as between the atoms. At the conduction-band bottom it is so large that the named shells are a poor description. Most metals' empty p shells aren't projected on, so their neighbours' counts and shares take in part of that weight."]}, "run_times": {"this_property": ["Our DFT code, r²SCAN single point with density of states (12 atoms, 72 k-points, 728-point k-mesh for the density of states): 41 s on 16 vCPUs (Intel Xeon)."]}}